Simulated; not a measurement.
{"formula": "InTa3S6", "space_group": "P6_3/mcm", "property": "relaxed structure and formation energy", "method": {"name": "r²SCAN", "program": "dft", "known_error": "On compounds other than oxides and halides in our tests, it missed measured formation enthalpies by 0.06 eV per atom and volumes by 1.6% on average. Its competing phases and elements may have used any of our builds. Put on one zero, their energies agreed within 0.13 meV per atom in nine of ten, but about one magnetic run in fifty ended in another state."}, "notes": ["A learned potential took the relaxation's first steps, and DFT finished it. No distortion of lower symmetry was looked for, except any that an order of spins or orbitals brings, so the crystal may be unstable against one.", "The values with spin–orbit coupling rest on a further run, with no atom moved. All the others leave it out.", "The hull is built from a list of measured and predicted phases of these elements, in the same method. Most of those were relaxed by a learned potential and then loosely by DFT, which in a few left the potential's cell as it was.", "In our tests the cohesive energies of 22 transition metals missed by 0.4 eV per atom on average, and a compound carries its elements' errors in proportion.", "The states at the Fermi level are averaged over about 0.1 eV.", "A label such as Ta1 counts that element's sites, in the structure's order.", "The formation energy is relative to tetragonal In, bcc Ta and orthorhombic S₈.", "Our list of phases has no other structure of this formula, so none was compared."], "values": {"formation_energy_eV_per_atom": -1.148, "energy_above_hull_meV_per_atom": 0, "cohesive_energy_eV_per_atom": 5.55, "band_gap_eV": 0.0, "states_at_fermi_level_per_eV_per_atom": 0.42, "unenhanced_sommerfeld_coefficient_mJ_per_K2_per_mol_of_atoms": 1.0, "density_g_per_cm3": 6.15, "volume_Å3_per_atom": 22.97, "magnetic_order": "none", "formation_energy_with_spin_orbit_eV_per_atom": -1.145, "band_gap_with_spin_orbit_eV": 0.0, "states_at_fermi_level_with_spin_orbit_per_eV_per_atom": 0.44, "dimensions_of_bonding": 3, "is_polar": false, "nearest_neighbours_Å": {"Ta–S": 2.47, "In–S": 3.09}, "neighbours": {"In": "6 S at 3.09 Å", "Ta1": "6 S at 2.47 Å and 6 Ta at 3.34 Å [TaS₆ trigonal prism]", "Ta2": "6 S at 2.47 Å and 6 Ta at 3.34 Å [TaS₆ trigonal prism]", "S": "3 Ta at 2.47 Å and 1 In at 3.09 Å"}, "shortest_distances_of_other_pairs_Å": {"In–Ta": 3.96}, "lowest_mixture_of_other_formulas": [{"formula": "InTa4S8", "space_group": "P6_3/mmc", "share_of_atoms": 0.65, "formation_energy_eV_per_atom": -1.161, "structure_is_by_analogy": true}, {"formula": "InTa2S4", "space_group": "Imm2", "share_of_atoms": 0.35, "formation_energy_eV_per_atom": -1.107, "structure_is_from": "the Materials Project"}], "energy_above_that_mixture_meV_per_atom": -5}, "structure": {"cell": {"a": 5.784, "c": 15.856}, "sites": [["In", "2b", 0, 0, 0], ["Ta", "2a", 0, 0, 0.25], ["Ta", "4c", "1/3", "2/3", 0.25], ["S", "12k", 0.3333, 0, 0.1522]], "relaxed_in": "r²SCAN", "before_relaxation": {"source": "a guess, made by putting other elements into another crystal's structure, and relaxing or resizing it with learned potentials", "space_group": "P6_3/mcm", "cell": {"a": 5.798, "c": 15.729}, "sites": [["In", "2b", 0, 0, 0], ["Ta", "2a", 0, 0, 0.25], ["Ta", "4c", "1/3", "2/3", 0.25], ["S", "12k", 0.3322, 0, 0.1517]]}}, "notes_on_the_results": {"notes": ["Through its 6 S, In shares faces with 2 Ta, and corners with 12 Ta. Through its 6 S, Ta1 shares faces with 2 In, and edges with 6 Ta. Through its 6 S, Ta2 shares edges with 6 Ta, and corners with 6 In.", "The relaxed crystal is itself among the listed phases, one built by analogy with a form of PbTa₃S₆.", "No lower state came from starting with parallel or opposed spins. The first, coarse run had moments, which died in the relaxation."]}, "run_times": {"relaxation_and_ground_state": ["The learned potential PET-MAD, first guess at the structure, which DFT may not use (20 atoms): 12 s on 4 vCPUs (AMD EPYC).", "r²SCAN single point, 2 runs (20 atoms): 11 s (108 k-points, light settings) and 30 s (32 k-points, spin-polarised) on 4 vCPUs.", "r²SCAN single point, 9 runs (spin-polarised, light settings): from 10 s (20 atoms, 108 k-points) to 34 s (40 atoms, 54 k-points) on 16 vCPUs (AMD EPYC), summing to 2.5 min.", "r²SCAN relaxation, 3 runs (20 atoms): from 20 s (324 k-points, 5 steps) to 26 s (147 k-points, spin-polarised, 6 steps) on 16 vCPUs (AMD EPYC), summing to 68 s.", "r²SCAN single point with band energies (20 atoms, 147 k-points, bands at 71 k-points): 17 s on 16 vCPUs (AMD EPYC).", "r²SCAN single point with density of states (20 atoms, 50 k-points, 400-point k-mesh for the density of states): 12 s on 16 vCPUs (AMD EPYC).", "r²SCAN+SOC single point with density of states (20 atoms, 50 k-points, 400-point k-mesh for the density of states): 27 s on 16 vCPUs (AMD EPYC).", "Together these used 76 vCPU-minutes."]}}